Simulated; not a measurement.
{"formula": "TiMnAs2", "space_group": "P-3m1", "property": "magnetic ground state among collinear orders", "method": {"name": "r²SCAN", "program": "dft", "known_error": "On metals of V to Ni other than oxides and halides in our tests, it told rightly whether a magnet has a net moment or is an antiferromagnet in 82 of 96, made strong magnets' net moments 14% too large on average, and gave moments to 13 of 22 that have no magnetic order. Its competing phases and elements may have used any of our builds. Put on one zero, their energies agreed within 0.13 meV per atom in nine of ten, but about one magnetic run in fifty ended in another state."}, "notes": ["The moments are spins alone, and a site's is that within a sphere whose radius is about 0.4 of its atom's shortest bond.", "Moments that are too large can reverse the polarisation's sign, as they do in iron.", "In our tests r²SCAN made most magnetic metals' net moments too large, a few by over half. A weak moment can be several times too large, and even a large one may not be real."], "caution": "Some of these results are doubtful; see the notes after them.", "values": {"magnetic_order": "ferromagnetic", "kind_of_order_is_decided_in_this_method": true, "net_moment_μB_per_formula_unit": 4.21, "magnetisation_T": 0.7, "site_moments_μB": {"Ti": 0.35, "Mn": 3.78, "As": -0.08}, "spin_polarisation_at_fermi_level_percent": -1, "list_of_orders": [{"order": "parallel spins", "energy_meV_per_magnetic_atom": 0}, {"order": "spins opposed in none of the Mn–Mn pairs at 3.65 Å, half at 6.04 Å and none at 6.32 Å", "energy_meV_per_magnetic_atom": 21}, {"order": "spins opposed in none of the Mn–Mn pairs at 3.65 Å, all at 6.04 Å and none at 6.32 Å", "energy_meV_per_magnetic_atom": 47}, {"order": "spins opposed in 2/3 of the Mn–Mn pairs at 3.65 Å, none at 6.04 Å and 2/3 at 6.32 Å", "energy_meV_per_magnetic_atom": 84}]}, "structure": {"cell": {"a": 3.65, "c": 6.046}, "sites": [["Ti", "1a", 0, 0, 0], ["Mn", "1b", 0, 0, 0.5], ["As", "2d", "1/3", "2/3", 0.2536]], "relaxed_in": "r²SCAN", "starting_structure": "a calculated one, made by putting other elements into a structure from the Materials Project or the Crystallography Open Database and relaxing it with the learned potential PET-OMat"}, "ground_state": {"method": "r²SCAN", "program": "dft", "energy_above_hull_meV_per_atom": 0}, "notes_on_the_results": {"notes": ["By their coarse meshes of k-points, the list's energies can be several meV off.", "The polarisation is averaged over about 0.1 eV, and is negative since it favours the minority spin.", "This is the lowest state found from eight collinear starts. The list's distances and energies, per Mn, are from rougher runs with fewer k-points, on the structure relaxed from parallel spins. With the two compared states relaxed and with the full k-points, the best other state of short period (spins opposed in none of the pairs at 3.65 Å, all at 6.04 Å and none at 6.32 Å) lies 42 meV per Mn higher. An order that turns over less often, as with two layers up and two down, or unevenly, as with one spin in four, lies closer to parallel spins, at +18.6 meV per Mn with the full k-points, but isn't counted as the best other state. The list leaves out further states, from +96 up."]}}